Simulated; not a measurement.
{"title": "A matched pair for the selective deposition of HfO₂: Hf(NEtMe)₄, with no inhibitor, on Mo(110) and on SiO₂", "precursor": "Hf(NEtMe)₄ [tetrakis(ethylmethylamido)hafnium]", "series": ["Selective deposition: Hf(NEtMe)₄ [tetrakis(ethylmethylamido)hafnium], with no inhibitor, on two surfaces. The first is each member in turn, and the second is amorphous SiO₂ with 4.1 OH per nm²", "Selective deposition: each precursor, with no inhibitor, on two surfaces. The first is bare Mo(110), and the second is amorphous SiO₂ with 4.1 OH per nm²"], "method": "Plane-wave PAW DFT, on periodic slabs. Learned potentials quenched any glass and proposed the poses and paths, and r²SCAN+rVV10 refined the lowest, so it gives the structures, bond lengths and charges. The other functionals' energies are single points on those structures, with hybrids only where the slab has a gap. A lower pose or path may exist, and only a few sorts of first reaction were searched.", "known_errors": "Such calculations failed our test of whether they predict a measured selectivity. A kinetic rule, which we fixed beforehand, turned their energies into a call of growth on one surface, on the other, or with no selectivity. It was right for 22 of 50 published cases (44%), where always saying “no selectivity” is right for 25. Of the 25 selective cases it got 6 and had 3 backwards, and it called 9 of the other 25 selective. Where all the functionals agreed it was right for 19 of 38. On 24 further cases it got 11, as does that same guess. This tests the slabs, the energies and that rule together, and says nothing of any one energy's accuracy. The simpler comparisons of rates that are given here weren't tested themselves, and neither they nor the methods' agreement should be read as a forecast of whether or where a film grows. Each surface is one small, ideal patch, which is taken to stay as it is. A rate is that of the most reactive site that was found, however scarce, so a face with few such sites can seem as reactive as one with many. Steps, grain boundaries, dirt, later reactions, the precursor's decomposition in the gas and the growth of nuclei are left out, so a ratio of first steps' rates isn't a film's selectivity. This method's transition states missed our check against measurements: r²SCAN+rVV10 put 18 of 19, mostly of small molecules on silicon and metals, lower against the gas than experiments do, and was off by 0.38 eV on average (76% of their mean size, or 3.7 decades in a rate at 250 °C), and rev-vdW-DF2 by 0.30 eV (59%). A second check judged r²SCAN+rVV10's mean errors by pass marks that we fixed beforehand. Its measurements are mostly of small molecules, and its desorptions mostly of weakly bound ones, near 200 K. The 55 free-energy barriers to desorption from metals were 22% off, mostly too high, which passes, but is no better than guessing one value for all (rev-vdW-DF2 was 30% off, mostly too low, and misses). Without Au and Ag r²SCAN+rVV10's error is 32%, which would miss. The 31 on bare oxides and graphite were 18% off, which passes (rev-vdW-DF2 was 29% off, and misses). The 20 prefactors of desorption were 1.5 decades off, mostly too high, which only just passes, but is no better than guessing one value for all. The 16 free-energy barriers to a first reaction on metals were 26% off, mostly too low, which misses (rev-vdW-DF2 was 26% off, mostly too low, and misses). The 14 free-energy barriers to a layer's decomposition on metals were 51% off, mostly too high, which misses, and is no better than guessing one value for all (rev-vdW-DF2 was 50% off, and misses). The worst was four times too high, in a perfect layer that left its fragments no free site, and 3 more layers gave no value. The 10 chances that a precursor reacts at a collision were 4.2 decades off, too high in 8, which misses, and is no better than guessing one value for all (rev-vdW-DF2 was 4.0 decades off, too high in 8, and misses). About half of those references are our estimates from the dose that saturates a face, whereas the calculation is for its best site. The 12 chances that H₂ or CH₄ reacts at a collision with a metal were 1.6 decades off, too high in 12, which passes (rev-vdW-DF2 was 1.0 decades off, too high in 10, and passes). The 43 full layers' densities were 27% off, which misses. On metals the outcome was right for 42 of 43 molecules that react on heating, and 18 of 27 that leave whole, which misses. Another 5 of its slowest cases hadn't ended. No rate was checked for a precursor of Mo, Ru or Hf, on a native oxide, or for any precursor on a layer. The SiO₂ slab isn't in its lowest form. The values here count from the slab as it was prepared, unless they say otherwise.", "definitions": "Energies are electronic ones, in eV, with no zero-point term. A binding energy, a top and a reaction energy count from the surface and the molecule apart, and are negative where they lie lower. A reaction's top is its highest saddle, or what stands in for one, and its products may lie higher still. Its barrier is that top above the whole molecule's bound state, as it's given. No barrier was searched between that state and the gas or a path's start, so the desorption barrier is taken as the binding's size. A reaction's values are those of the site where its path was followed, and its product may lie lower at another. A table of the fastest reaction's rates takes each method's own fastest at each temperature. A star marks what is bound to the surface, and ·H a molecule or ligand that has taken up a hydrogen.", "rates": {"about": "Rates are by transition-state theory, from each named method's energies on r²SCAN+rVV10's structures, with a value for each temperature. The spread is the range of the methods' logarithms. rev-vdW-DF2 and optB88-vdW are close kin, so their agreement shows little. Gases are ideal, with their translation, rigid rotation, symmetry number and spin. Calculated vibrations are r²SCAN+rVV10's harmonic ones, of the whole molecule and of the surface's light atoms that it engages. A small imaginary one counts as real, and any under 50 cm⁻¹ is raised to that. Estimated vibrations come from a rule of ours, which turns a gas's rigid motions into soft vibrations and is fitted to calculated ones, so their prefactors are only typical ones. On 919 calculated states, most of them outside that fit, it misses the free energy's thermal part by 12% on average (about 13-fold in a rate at 280 °C), and by far more with bulky ligands, so it's shifted to match a like calculated state where there is one. Every site is taken to cover 0.2 nm², to match the calculated one, to ignore its neighbours and to trap each molecule that strikes it while it's empty. Desorption follows from that by detailed balance. “At once” marks a constant over kT/h, about 10¹³ s⁻¹, where this theory fails and no spread is given. A reaction's rate is how fast an unreacted site is converted for good, if that were its only reaction. A product can fall back until its by-product leaves, or until a further step uses it up, which is assumed to take a second. Only the time that a site spends unreacted is counted, so a rate can exceed that step's. A reaction with no barrier, whose product lies below the bound molecule, is taken straight from the gas, with no wait as that molecule, so its rate is an upper limit. An H atom that splits off an arriving molecule on a metal is assumed not to return. The rate includes the wait for a molecule, so it can't exceed the collisions, and methods that all reach that limit may still differ on the barrier. Tunnelling, other conformers and a weakly bound molecule's free gliding are left out, so the spread isn't the whole error. These are single steps on an ideal face, and not rates of growth.", "celsius": [150, 250, 350], "pressures_Pa": {"precursor": 10}}, "surfaces": {"Mo(110)": {"is": "bare Mo(110)", "work_function_eV": {"r²SCAN+rVV10": 4.74}}, "SiO₂": {"is": "amorphous SiO₂ with 4.1 OH per nm²", "note": "This is one patch of 1.5 nm² of one glass, whose sites differ from each other and from other patches'. It has strained small rings, and hollows about 5 Å deep.", "slab's_band_edges_from_the_vacuum_eV": {"r²SCAN+rVV10": {"highest_filled": -8.15, "lowest_empty": -1.93}, "HSE06-D3(BJ)": {"highest_filled": -9.09, "lowest_empty": -1.75}}}}, "precursor_on_the_clean_surfaces": {"Mo(110)": {"cell": "1.12 nm², 64 atoms before the gas, 3×3 k-points and 510 eV", "doubts": ["Some of these results are doubtful; see the notes after them."], "whole_molecule": {"held_by": "3 bonds between its Hf and the face's Mo and 3 bonds between its N and the face's Mo", "shortest_distances_Å": {"its Hf to the face's Mo": 2.97, "its N to the face's Mo": 2.32}, "its_most_stretched_bond": "Hf–N, by 7%", "bader_charge_of_the_bound_molecule_e": -0.46, "binding_energy_eV": {"r²SCAN+rVV10": -3.63, "rev-vdW-DF2": -3.18, "optB88-vdW": -3.23, "spread": "0.45 eV (12%)"}, "vibrations": "calculated", "desorption": {"log10_prefactor_per_second_at_250_C": 23.0, "log10_rate_constant_per_second": {"r²SCAN+rVV10": [-20.3, -12.0, -6.4], "rev-vdW-DF2": [-14.9, -7.6, -2.7], "optB88-vdW": [-15.5, -8.1, -3.1], "spread": [5.4, 4.4, 3.7]}}}, "fastest_reaction_by_r²SCAN+rVV10_at_250_C": {"equation": "Hf(NEtMe)₄ → C₁₂H₃₁HfN₄* + H*, by C–H scission", "doubts": ["Some of these results are doubtful; see the notes after them."], "sort": "scission of one of its C–H bonds", "lengths_at_its_top_Å": {"C–H, parting": 1.54}, "bader_charge_of_the_gas's_atoms_at_its_end_e": -1.26, "barrier_eV": {"r²SCAN+rVV10": 0.49, "rev-vdW-DF2": 0.45, "optB88-vdW": 0.51, "spread": "0.06 eV (12%)"}, "top_eV": {"r²SCAN+rVV10": -3.14, "rev-vdW-DF2": -2.73, "optB88-vdW": -2.72, "spread": "0.42 eV (13%)"}, "reaction_energy_eV": {"r²SCAN+rVV10": -4.16, "rev-vdW-DF2": -3.64, "optB88-vdW": -3.64, "spread": "0.52 eV (12%)"}, "vibrations": "calculated", "log10_prefactor_per_second_at_250_C": 13.4, "notes_on_the_results": {"doubts": ["On its path the molecule comes near its periodic image, so the values include that contact."]}}, "log10_rate_of_the_fastest_reaction_per_site_per_second": {"r²SCAN+rVV10": [4.1, 4.1, 4.0], "rev-vdW-DF2": [4.1, 4.1, 4.0], "optB88-vdW": [4.1, 4.1, 4.0], "spread": [0.0, 0.0, 0.0]}, "other_reactions": [{"equation": "Hf(NEtMe)₄ → Hf(NEtMe)₃* + NEtMe*", "doubts": ["Some of these results are doubtful; see the notes after them."], "r²SCAN+rVV10": {"top_eV": -3.05, "reaction_energy_eV": -3.55}, "notes_on_the_results": {"doubts": ["At 250 °C its product mostly falls back.", "Its top has no imaginary vibration among the atoms that were moved, so it's very flat, or needs more of the face to move.", "On its path the molecule comes near its periodic image, so the values include that contact.", "Its reaction energy is that of a lower form of the product, to which no way was calculated."]}}], "notes_on_the_results": {"doubts": ["The bound molecule comes within 2.6 Å of its periodic image, so its energy includes that contact."]}}, "SiO₂": {"cell": "1.45 nm², 101 atoms before the gas, 1×1 k-points and 540 eV", "whole_molecule": {"held_by": "1 bond between its N and the face's Si, 1 bond between its Hf and the face's O and 1 hydrogen bond between its N and the face's H", "shortest_distances_Å": {"its N to the face's Si": 1.88, "its Hf to the face's O": 2.26, "its N to the face's H": 1.71}, "its_most_stretched_bond": "Hf–N, by 10%", "bader_charge_of_the_bound_molecule_e": 0.15, "binding_energy_eV": {"r²SCAN+rVV10": -1.71, "rev-vdW-DF2": -1.52, "optB88-vdW": -1.96, "HSE06-D3(BJ)": -1.72, "ωB97M-V": -1.78, "spread": "0.44 eV (26%)"}, "vibrations": "calculated", "desorption": {"log10_prefactor_per_second_at_250_C": 22.7, "log10_rate_constant_per_second": {"r²SCAN+rVV10": [4.2, 7.7, 10.1], "rev-vdW-DF2": [6.4, 9.5, 11.6], "optB88-vdW": [1.2, 5.3, 8.1], "HSE06-D3(BJ)": [4.0, 7.6, 10.0], "ωB97M-V": [3.2, 7.0, 9.5], "spread": [5.2, 4.2, 3.5]}}}, "fastest_reaction_by_r²SCAN+rVV10_at_250_C": {"equation": "O–H* + Hf(NEtMe)₄ → O–Hf(NEtMe)₃* + HNEtMe, with further changes of bonds", "doubts": ["Some of these results are doubtful; see the notes after them."], "sort": "exchange of its NEtMe with the face's O–H", "reaction_energy_with_the_by_product_in_the_gas_eV": {"r²SCAN+rVV10": -2.05, "rev-vdW-DF2": -2.0, "optB88-vdW": -2.23, "HSE06-D3(BJ)": -2.17, "ωB97M-V": -2.01, "spread": "0.23 eV (11%)"}, "desorption_barrier_of_the_by_product_eV": {"r²SCAN+rVV10": 1.4, "rev-vdW-DF2": 1.27, "optB88-vdW": 1.49, "HSE06-D3(BJ)": 1.35, "ωB97M-V": 1.51, "spread": "0.24 eV (17%)"}, "vibrations": "calculated", "notes_on_the_results": {"doubts": ["No barrier was found on the path to its product, so its rate is an upper limit.", "Bonds other than its own changed too, and the energies include that."]}}, "log10_rate_of_the_fastest_reaction_per_site_per_second": {"r²SCAN+rVV10": [4.1, 4.1, 4.0], "rev-vdW-DF2": [4.1, 4.1, 4.0], "optB88-vdW": [4.1, 4.1, 4.0], "HSE06-D3(BJ)": [4.1, 4.1, 4.0], "ωB97M-V": [4.1, 4.1, 4.0], "spread": [0.0, 0.0, 0.0]}}}, "comparison": {"about": "These are calculated steps on ideal slabs, and no forecast of whether or where a film grows, even where the methods agree. A rule that we built on such steps called 22 of 50 published cases of selective deposition rightly (44%), where always saying “no selectivity” gets 25. What follows comes from the same states as the rates above. The precursor's uptake is how often an empty site gains it for at least a second. Where the bound molecule stays that long, every collision is assumed to count, less any that a calculated saddle before that state turns back. Otherwise it's the collisions times the chance of its likeliest reaction that leaves its central atom there. It has a range where a product can fall back or carry that atom off, or where the whole molecule, if it ignored its neighbours, would fill most sites but leaves within a second, as the further step that uses that state up takes a second or no time. Where r²SCAN+rVV10 has a by-product leave within that second, its calculated exit is the further step, and gives no range.", "log10_of_the_precursor's_uptake_on_Mo(110)_over_that_on_SiO₂": {"r²SCAN+rVV10": [0.0, 0.0, 0.0], "rev-vdW-DF2": [0.0, 0.0, 0.0], "optB88-vdW": [0.0, 0.0, 0.0], "spread": [0.0, 0.0, 0.0]}, "at_250_C": "By r²SCAN+rVV10, on Mo(110) the precursor binds by 3.6 eV and stays, and is assumed to be taken up at every collision, which is an upper limit, as any barrier on its way in is left out. On SiO₂ the precursor is taken up by reacting (O–H* + Hf(NEtMe)₄ → O–Hf(NEtMe)₃* + HNEtMe, with further changes of bonds), at about 10^4 s⁻¹. On SiO₂ DFT didn't search for a barrier on the way to that path's start, so the rate may be too high. Its calculated uptake is within tenfold on the two by all 3 methods. It's over 1 s⁻¹ on both by all 3 methods."}, "run_times": {"about": "Measured hours of all the calculations that this pair draws on, most of which other records share. A card is a GPU.", "programs": ["dft", "dft", "PET-MAD-S 1.6.0", "dft-python", "simple-dftd3 1.7"], "r²SCAN+rVV10": {"core_hours": 651.89}, "rev-vdW-DF2": {"core_hours": 21.08}, "optB88-vdW": {"core_hours": 20.41}, "HSE06-D3(BJ)": {"core_hours": 1.03, "card_hours": 0.02}, "ωB97M-V": {"core_hours": 5.09, "card_hours": 0.04}, "searches, and other runs": {"core_hours": 140.93, "card_hours": 0.05}}}